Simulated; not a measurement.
{"material": "Ir(001) on GaN(10−10) (wurtzite structure)", "family": "metal films on covalent crystals", "design": {"metal": "Ir(001)", "substrate": "GaN(10-10)"}, "interface": "Ir(001) on GaN(10−10) (wurtzite structure)", "metal_structure": "fcc", "model": "A clean film on a clean face, at 0 K. It is strained to a common cell with at least six of its atoms to a layer, and never to a smaller one or a multiple of that, even where the two lattices match, so it usually meets the face at many different sites. The work of adhesion is the work to part them, or twice the metal's surface energy if that is less. The contact angle follows from it by the Young–Dupré equation.", "method": "r²SCAN+rVV10 with PAW at 450 eV, in the DFT code. The learned potential PET-MAD searched for the face's reconstruction and the film's placing, and DFT relaxed the lowest that it found, with the ceramic's lower half held and the film's outer layers rigid. There is no dipole correction. Each material's crystal and surface energy, and an insulator's band edges, were calculated once beforehand, and aren't among this design's timed runs.", "check_against_measurements": {"summary": "This method failed its check. The work of adhesion was compared with published wetting, mostly read at second hand. Nearly all is of liquid drops, whose works were divided by 0.78, the median ratio of the liquids' measured tensions to the calculated surface energies. On 27 pairs, changes were 0.65 J/m² off, where 0.45 was allowed and predicting none gives 0.61, and the values were 0.7 J/m² too high on average, perhaps because the measured faces were oxidised. Changes of metal on one crystal were 0.44 off, against 0.70, and changes of crystal 0.92, against 0.36. The angle was not scored, and the height and the barrier are unchecked. Only six of the listed crystals were compared, and no film of Sb, Bi or a compound.", "properties": {}}, "work_of_adhesion_J_per_m2": 3.09, "work_to_part_J_per_m2": 3.09, "work_to_part_before_sides_relax_J_per_m2": 4.05, "work_to_part_by_PET_MAD_J_per_m2": 2.35, "given_back_as_sides_relax_J_per_m2": {"film": 0.14, "ceramic": 0.82}, "contact_angle_degrees": 98, "metal_surface_energy_J_per_m2": 3.55, "ceramic_surface_energy_mean_of_both_faces_J_per_m2": 2.07, "first_layer_above_highest_ceramic_atom_angstrom": 1.84, "first_layer_to_nearest_ceramic_atom": {"Ir–Ga": {"least_angstrom": 2.49, "mean_angstrom": 2.69, "film_atoms": 11, "film_atoms_near_the_least": 8, "near_means_within_angstrom": 0.35}, "Ir–N": {"least_angstrom": 2.07, "mean_angstrom": 2.58, "film_atoms": 11, "film_atoms_near_the_least": 6, "near_means_within_angstrom": 0.35}}, "in_the_top_angstrom_of_a_cell_of_the_bare_face": "2 N and 2 Ga", "area_angstrom2": 82.1, "film_principal_strains": [0.0177, -0.0018], "angle_as_laid_between_film_shortest_in_plane_bond_and_face_shortest_repeat_degrees": 31.4, "k_mesh": [4, 2, 1], "electron_barrier_with_HSE06_edges_eV": 1.66, "ceramic_HSE06_gap_on_its_mesh_eV": 3.25, "barrier_range_over_the_middle_atoms_eV": 0.52, "barrier_definition": "The bulk's HSE06 conduction edge, lined up on the electrostatic potential at the slab's middle atoms, less the slab's r²SCAN+rVV10 Fermi level. The range is the span of those atoms' line-ups. That span is between single sites of a thin, relaxed slab, and isn't the mean's error. In 173 test designs the innermost atoms alone moved the mean by at most about 0.25 eV.", "bulk_HSE06_and_r2SCAN_edges_seconds_on_16_CPUs": 12, "structure_relaxed_by_PET_MAD": {"cell_angstrom": [[3.176, 5.173, 0.0], [-12.705, 5.173, 0.0], [0.0, 0.0, 25.204]], "elements": ["Ga", "Ga", "Ga", "Ga", "Ga", "N", "N", "N", "N", "N", "Ga", "Ga", "Ga", "Ga", "Ga", "N", "N", "N", "N", "N", "Ga", "Ga", "Ga", "Ga", "Ga", "N", "N", "N", "N", "N", "Ga", "Ga", "Ga", "Ga", "Ga", "N", "N", "N", "N", "N", "Ga", "Ga", "Ga", "Ga", "Ga", "N", "N", "N", "N", "N", "Ga", "Ga", "Ga", "Ga", "Ga", "N", "N", "N", "N", "N", "Ir", "Ir", "Ir", "Ir", "Ir", "Ir", "Ir", "Ir", "Ir", "Ir", "Ir", "Ir", "Ir", "Ir", "Ir", "Ir", "Ir", "Ir", "Ir", "Ir", "Ir", "Ir", "Ir", "Ir", "Ir", "Ir", "Ir", "Ir", "Ir", "Ir", "Ir", "Ir", "Ir", "Ir", "Ir", "Ir", "Ir", "Ir", "Ir", "Ir", "Ir", "Ir", "Ir", "Ir"], "positions_angstrom": [[-9.53, 5.331, 5.717], [-6.354, 5.331, 5.717], [-3.177, 5.331, 5.717], [-0.001, 0.158, 5.717], [-0.001, 5.331, 5.717], [-9.53, 7.125, 5.5], [-6.354, 7.125, 5.5], [-3.178, 7.125, 5.5], [-0.002, 1.953, 5.5], [-3.178, 1.953, 5.5], [-7.942, 7.743, 6.298], [-4.766, 7.743, 6.298], [-4.766, 2.57, 6.298], [-11.118, 7.743, 6.298], [-1.59, 2.57, 6.298], [-7.942, 9.685, 6.34], [-7.942, 4.512, 6.34], [-4.765, 4.512, 6.34], [1.587, 4.512, 6.34], [-1.589, 4.512, 6.34], [-7.941, 5.181, 8.232], [-4.764, 5.181, 8.232], [-1.588, 5.181, 8.232], [-11.117, 5.181, 8.232], [1.588, 5.181, 8.232], [-7.941, 7.13, 8.232], [-4.764, 7.13, 8.232], [-4.764, 1.957, 8.232], [-11.117, 7.13, 8.232], [-1.588, 1.957, 8.232], [-9.529, 7.75, 9.119], [-6.354, 7.761, 9.103], [-6.353, 2.575, 9.12], [-0.002, 2.576, 9.11], [-3.177, 2.59, 9.111], [-9.526, 9.704, 9.14], [-9.517, 4.538, 9.156], [-6.361, 4.532, 9.156], [0.0, 4.524, 9.106], [-3.173, 4.542, 9.146], [-9.538, 5.169, 11.038], [-6.355, 5.191, 11.02], [-3.148, 5.16, 11.039], [-9.509, 10.351, 11.015], [-0.022, 5.174, 10.955], [-9.556, 7.108, 10.948], [-6.37, 7.126, 10.926], [-3.199, 7.119, 10.96], [0.003, 1.939, 10.943], [-3.215, 1.93, 10.923], [-7.967, 7.666, 11.945], [-4.807, 7.65, 11.902], [-4.782, 2.558, 11.926], [1.565, 2.609, 11.891], [-1.62, 2.444, 11.909], [-11.107, 4.459, 11.896], [-7.905, 4.65, 12.124], [-4.766, 4.546, 11.906], [1.568, 4.615, 11.897], [-1.542, 4.426, 11.871], [-5.339, 11.094, 13.88], [-6.842, 13.393, 14.13], [-1.612, 10.153, 13.934], [-3.08, 12.489, 14.069], [-7.742, 9.709, 13.948], [3.564, 6.879, 14.061], [2.032, 9.297, 13.912], [0.692, 11.618, 14.078], [-3.984, 8.755, 13.982], [4.5, 10.569, 13.851], [-0.193, 7.776, 14.096], [-5.862, 9.202, 15.884], [-7.251, 11.508, 15.863], [-2.117, 8.311, 15.873], [-3.5, 10.626, 15.897], [-4.965, 12.942, 15.871], [3.121, 4.973, 15.89], [1.686, 7.312, 15.866], [0.226, 9.67, 15.888], [-1.202, 12.03, 15.867], [3.941, 8.761, 15.867], [2.574, 11.062, 15.87], [-5.397, 11.091, 17.787], [-6.841, 13.442, 17.787], [-1.643, 10.151, 17.787], [-3.087, 12.502, 17.787], [-7.707, 9.68, 17.787], [3.554, 6.859, 17.787], [2.111, 9.21, 17.787], [0.667, 11.561, 17.787], [-3.953, 8.74, 17.787], [4.421, 10.621, 17.787], [-0.199, 7.799, 17.787], [-5.83, 9.21, 19.704], [-7.274, 11.561, 19.704], [-2.076, 8.27, 19.704], [-3.52, 10.621, 19.704], [-4.964, 12.972, 19.704], [3.121, 4.978, 19.704], [1.678, 7.329, 19.704], [0.234, 9.68, 19.704], [-1.21, 12.032, 19.704], [3.988, 8.74, 19.704], [2.544, 11.091, 19.704]]}, "structure_relaxed_by_DFT": {"cell_angstrom": [[3.176, 5.173, 0.0], [-12.705, 5.173, 0.0], [0.0, 0.0, 25.204]], "elements": ["Ga", "Ga", "Ga", "Ga", "Ga", "N", "N", "N", "N", "N", "Ga", "Ga", "Ga", "Ga", "Ga", "N", "N", "N", "N", "N", "Ga", "Ga", "Ga", "Ga", "Ga", "N", "N", "N", "N", "N", "Ga", "Ga", "Ga", "Ga", "Ga", "N", "N", "N", "N", "N", "Ga", "Ga", "Ga", "Ga", "Ga", "N", "N", "N", "N", "N", "Ga", "Ga", "Ga", "Ga", "Ga", "N", "N", "N", "N", "N", "Ir", "Ir", "Ir", "Ir", "Ir", "Ir", "Ir", "Ir", "Ir", "Ir", "Ir", "Ir", "Ir", "Ir", "Ir", "Ir", "Ir", "Ir", "Ir", "Ir", "Ir", "Ir", "Ir", "Ir", "Ir", "Ir", "Ir", "Ir", "Ir", "Ir", "Ir", "Ir", "Ir", "Ir", "Ir", "Ir", "Ir", "Ir", "Ir", "Ir", "Ir", "Ir", "Ir", "Ir"], "positions_angstrom": [[-9.53, 5.331, 5.717], [-6.354, 5.331, 5.717], [-3.177, 5.331, 5.717], [-0.001, 0.158, 5.717], [-0.001, 5.331, 5.717], [-9.53, 7.125, 5.5], [-6.354, 7.125, 5.5], [-3.178, 7.125, 5.5], [-0.002, 1.953, 5.5], [-3.178, 1.953, 5.5], [-7.942, 7.743, 6.298], [-4.766, 7.743, 6.298], [-4.766, 2.57, 6.298], [-11.118, 7.743, 6.298], [-1.59, 2.57, 6.298], [-7.942, 9.685, 6.34], [-7.942, 4.512, 6.34], [-4.765, 4.512, 6.34], [1.587, 4.512, 6.34], [-1.589, 4.512, 6.34], [-7.941, 5.181, 8.232], [-4.764, 5.181, 8.232], [-1.588, 5.181, 8.232], [-11.117, 5.181, 8.232], [1.588, 5.181, 8.232], [-7.941, 7.13, 8.232], [-4.764, 7.13, 8.232], [-4.764, 1.957, 8.232], [-11.117, 7.13, 8.232], [-1.588, 1.957, 8.232], [-9.528, 7.745, 9.115], [-6.356, 7.76, 9.095], [-6.354, 2.572, 9.117], [-0.005, 2.574, 9.105], [-3.176, 2.586, 9.109], [-9.527, 9.698, 9.127], [-9.516, 4.536, 9.147], [-6.362, 4.529, 9.148], [0.001, 4.521, 9.1], [-3.172, 4.538, 9.137], [-9.532, 5.154, 11.032], [-6.362, 5.188, 11.01], [-3.149, 5.145, 11.028], [-9.512, 10.339, 10.996], [-0.022, 5.158, 10.954], [-9.556, 7.093, 10.937], [-6.38, 7.118, 10.91], [-3.21, 7.107, 10.952], [-0.011, 1.924, 10.931], [-3.221, 1.914, 10.914], [-7.973, 7.669, 11.941], [-4.819, 7.628, 11.905], [-4.79, 2.553, 11.91], [1.555, 2.594, 11.87], [-1.63, 2.423, 11.924], [-11.108, 4.452, 11.85], [-7.899, 4.657, 12.125], [-4.77, 4.528, 11.862], [1.576, 4.592, 11.877], [-1.543, 4.408, 11.846], [-5.355, 11.105, 13.859], [-6.822, 13.419, 14.083], [-1.608, 10.152, 13.901], [-3.071, 12.501, 14.032], [-7.734, 9.701, 13.914], [3.582, 6.875, 14.016], [2.049, 9.285, 13.895], [0.691, 11.61, 14.034], [-3.952, 8.752, 13.949], [4.491, 10.599, 13.831], [-0.192, 7.796, 14.063], [-5.84, 9.22, 15.819], [-7.239, 11.52, 15.8], [-2.098, 8.317, 15.818], [-3.493, 10.628, 15.834], [-4.946, 12.958, 15.817], [3.131, 4.988, 15.834], [1.7, 7.333, 15.804], [0.24, 9.695, 15.831], [-1.199, 12.045, 15.809], [3.962, 8.774, 15.798], [2.586, 11.067, 15.805], [-5.388, 11.1, 17.728], [-6.831, 13.451, 17.728], [-1.634, 10.16, 17.728], [-3.078, 12.511, 17.728], [-7.698, 9.689, 17.728], [3.564, 6.868, 17.728], [2.12, 9.219, 17.728], [0.676, 11.57, 17.728], [-3.944, 8.749, 17.728], [4.43, 10.63, 17.728], [-0.19, 7.808, 17.728], [-5.821, 9.219, 19.645], [-7.264, 11.57, 19.645], [-2.067, 8.279, 19.645], [-3.511, 10.63, 19.645], [-4.954, 12.981, 19.645], [3.131, 4.987, 19.645], [1.687, 7.338, 19.645], [0.243, 9.69, 19.645], [-1.201, 12.041, 19.645], [3.997, 8.749, 19.645], [2.553, 11.1, 19.645]]}, "notes_on_the_results": {"warnings": ["The ceramic's top, from which the height is taken, is at its highest N, and 0.29 Å above the bare face's. Of the atoms in its outer 1 Å, 1 of 10 N has risen by 0.29 Å and 5 of 10 Ga have risen by 0.26 to 0.34 Å. The rest have kept their heights within 0.1 Å."]}, "run_times": ["search of a film's placings with PET-MAD (104 atoms): 70 s on 16 vCPUs (AMD EPYC).", "r²SCAN+rVV10 relaxation of a slab, 5 runs (44 to 104 atoms): 105 to 355 s each on 16 vCPUs (Intel Xeon).", "r²SCAN+rVV10 levels of a slab (104 atoms): 60 s on 16 vCPUs (Intel Xeon)."]}